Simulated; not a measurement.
{"formula": "Sc8As3Te4S", "space_group": "R-3m", "property": "optical response and colour of a metal", "method": {"name": "r²SCAN", "program": "dft", "known_error": "In our tests on 21 metals, its reflectance near 633 nm missed the measured one by 4 percentage points in the median, but by 19 to 28 in copper, TiN and AuAl₂, and in an earlier test by 38 in VN."}, "notes": ["The spectrum is that of independent particles, without local fields or spin–orbit coupling. The free electrons' damping isn't calculated, but taken as 0.1 eV. The transitions between bands are smeared by 0.1 eV, and their lifetimes, which would smooth peaks and dips, are left out.", "A reflectance is a flat surface's at normal incidence, and the colour is that of its mirror reflection in daylight. They and ε are means over polarisations. The film is free-standing and has that mean ε, and the sunlight is AM1.5G. The sphere is far smaller than the wavelength, and a value for a range is a mean over photon energy. The dip is the lowest clear local minimum from 390 to 750 nm, and its place is only rough.", "The lowest plasmon is taken as the first energy at which ε₁ rises through zero with an ε₂ under 2, or under 5 if that zero is sharp. The strongest peak of energy loss can lie far higher. Over 8 eV ε₁ often grazes zero, so the plasmon can be many eV wide, and another zero could have counted. Its energy hasn't been tested against measurement."], "structure": {"cell": {"a": 7.907, "c": 19.982}, "sites": [["Sc", "6c", 0, 0, 0.2378], ["Sc", "18h", 0.1646, 0.8354, 0.5698], ["As", "9d", 0.5, 0, 0.5], ["Te", "3a", 0, 0, 0], ["Te", "9e", 0.5, 0, 0], ["S", "3b", 0, 0, 0.5]], "relaxed_in": "r²SCAN", "starting_structure": "a calculated one from the Alexandria database"}, "values": {"unscreened_plasma_energy_of_free_electrons_eV": 3.06, "least_unscreened_plasma_energy_over_polarisations_eV": 2.09, "polarisation_of_plasmon_and_onset": "across c", "lowest_plasmon_eV": 17.19, "interband_onset_eV": null, "reflectance_percent": {"450 nm": 29, "550 nm": 31, "633 nm": 32, "650 nm": 33}, "permittivity_at_633_nm": {"ε1": 4.3, "ε2": 8.4}, "dip_in_reflectance": {"wavelength_nm": 470, "reflectance_percent": 29}, "interband_ε2": {"0.5 eV": 24, "0.75 eV": 6.1, "1 eV": 3.2, "1.25 eV": 5.8, "1.5 eV": 12, "2 eV": 8.1, "3 eV": 7.6, "5 eV": 8.8}, "colour_CIELAB": {"L*": 63, "a*": 1, "b*": 2, "C*": 2}, "sunlight_absorbed_by_an_opaque_piece_percent": 60, "daylight_through_a_10_nm_film_percent": 48, "width_of_hyperbolic_range_eV": 0.43, "absorption_of_a_small_sphere_in_water_um2_per_um3": {"400 to 700 nm": 14, "700 to 1350 nm": 11}, "mean_interband_ε2_from_800_to_2500_nm": 7.8}, "ground_state": {"method": "r²SCAN", "program": "dft", "energy_above_hull_meV_per_atom": 45, "magnetic_order": "none"}, "notes_on_the_results": {"notes": ["The free electrons' plasma energy is 3.06 eV (3.4 across c and 2.1 along c). The plasmon is given for light polarised across c, where the crystal conducts best. That polarisation's ε₁ first rises through zero at 1.25 eV, but with an ε₂ of 5.1 that is too damped to count as a plasmon. The lowest zero that is sharp, or has little loss, is the plasmon at 17.19 eV.", "Up to 8 eV, the mean ε₂ of the transitions between bands has local peaks of 12 at 1.6 eV and 11 at 4.1 eV. For light polarised across c, the ε₂ of the transitions between bands is already over 1 at 0.3 eV, the lowest energy that is looked at, so no onset is given. A clear window, in which it stays under 1 just above the plasmon, is looked for only where the plasmon lies under 5 eV.", "At 633 nm, by axis, ε is 4.2 + 6.6i across c and 4.4 + 12i along c. Depending on the polarisation, it reflects 29% across c and 40% along c, a contrast of 11 points.", "Between 0.5 and 5 eV, a small sphere of it in water absorbs with its most prominent peak at 1.13 eV, where its cross-section for each volume is 19 μm² per μm³ and ε is −3.5 + 4.4i for the polarisation that absorbs most. By 5 eV that cross-section has risen further, to 50. The sphere's plasmon needs ε₁ near −3.5 and a small ε₂.", "From 0.67 eV to 1.10 eV the crystal is hyperbolic: ε₁ is negative for one polarisation and positive for another, and in both larger in size than ε₂. The loss matters least at 0.84 eV, where ε is −20 + 7.4i across c and 10 + 2.9i along c. Its lower end is set by the positive ε₁, and just beyond it ε is 3.1 + 3.7i along c. Its upper end is set by the negative ε₁, and just beyond it ε is −4.3 + 4.3i across c."]}, "run_times": {"this_property": ["r²SCAN single point with independent-particle optics (16 atoms, 6×6×6 k-mesh, 245 bands, k·p interpolation between the k-points): 2.8 min on 4 vCPUs (AMD EPYC)."]}}